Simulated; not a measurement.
{"formula": "Sr2Bi2O5", "space_group": "P2_1/m", "property": "point defect", "of": {"defect": "N on O's site", "site": ["O", "2e", 0.5162, 0.25, 0.7518]}, "method": {"name": "HSE06 supercell at one k-point, with the atoms held where r²SCAN left them after a search in PBEsol, and corrected for its size", "program": "VASP 6.6.1, with our DFT code for the band gap and the permittivities, and pydefect 0.10.1 for the correction", "known_error": "Only two deep acceptors' levels were checked, which were 0.06 and 0.13 eV deeper than measured; it binds localised holes less deeply than our study in r²SCAN, by up to 2 eV in the widest gaps."}, "notes": ["Each charge's spin was chosen at a k-point that splits degenerate levels, and in PBEsol unless another came close there, so a higher one may be the true one. Only the nearest neighbours are listed, so longer bonds may be left out.", "In such a compound of Bi, HSE06's gap may be too wide as well as too narrow, and the levels' depths err with it."], "caution": "Some of these results are doubtful; see the notes after them.", "structure": {"cell": {"a": 7.433, "b": 6.186, "c": 7.666, "beta": 104.49}, "sites": [["Sr", "2e", 0.1058, 0.25, 0.1495], ["Sr", "2e", 0.1325, 0.25, 0.6579], ["Bi", "2e", 0.617, 0.25, 0.0364], ["Bi", "2e", 0.6333, 0.25, 0.5256], ["O", "2e", 0.5162, 0.25, 0.7518], ["O", "4f", 0.1719, 0.5106, 0.4091], ["O", "4f", 0.1865, 0.5106, 0.9276]], "relaxed_in": "r²SCAN", "starting_structure": "a calculated one from the Materials Project"}, "values": {"host_band_gap_eV": 3.21, "stable_charges": null, "transition_levels": [{"charges": "+3/+2", "above_valence_band_eV": 0.09, "below_conduction_band_eV": 3.12}, {"charges": "+2/0", "above_valence_band_eV": null, "below_conduction_band_eV": null}, {"charges": "0/-1", "above_valence_band_eV": 1.24, "below_conduction_band_eV": 1.97}]}, "ground_state": {"method": "r²SCAN", "program": "our DFT code", "energy_above_hull_meV_per_atom": 0, "magnetic_order": "none"}, "notes_on_the_results": {"notes": ["Charges from +3 to −1 were calculated, in a supercell of 54 atoms whose images lie 9.7 Å apart. There, at one mean-value k-point, away from Γ, VASP relaxed 20 defect structures with PBEsol, and then, with r²SCAN, the best at each charge that the defect held. A relaxation stops, often at its first step in the second functional, once it is predicted to gain under 4 meV more in the first or 8 meV in the second, and that gain is counted. One that runs out of steps may have up to 50 meV left. The size correction (after Kumagai and Oba) uses a static permittivity of 8.6 to 10.5 by axis. Of three sites it is on the one that is lowest at a charge of −1, by 0.77 and 0.86 eV in PBEsol. Its other charges were started only there, and on another site its levels may differ.", "VASP then ran HSE06 on six of the defect's structures and on the perfect cell, with the atoms held. Those are the states that were stable in r²SCAN or might become so, and the hybrid hasn't tested any other charge. The valence-band top is the perfect cell's highest level, moved by r²SCAN's step from its k-point to the true top, and the gap of 3.2 eV is HSE06's by our DFT code. These values leave out spin–orbit coupling, which narrows the ground state's gap by 0.06 eV.", "The study in r²SCAN has these doubts. The closed shell at a charge of +1 came out unstable beside a stable open one, from whose structure it wasn't started. So a lower form or spin of it may have been missed, and its energy and levels aren't settled. The hybrid ran only on its structures, so a level beside a charge of +1 isn't settled here either.", "As the Fermi level rises through the gap, the defect's charge seems to go from +3 to +2, then 0, then −1. (+3/+2) lies 0.09 eV above the valence-band top and 3.12 eV below the conduction-band bottom. (+2/0) isn't settled, and came out 1.09 eV above the valence-band top and 2.12 eV below the conduction-band bottom. It takes more than one electron at once, but there the charge +1 lies 0.03 eV higher, so near that a negative U isn't shown. (0/−1) lies 1.24 eV above the valence-band top and 1.97 eV below the conduction-band bottom.", "Counting from the valence-band top, the study from r²SCAN's energies, in the same gap, has (+3/+2) at 0.11 eV; (+2/0) unsettled at 0.86 eV; (0/−1) at 1.34 eV. That study's energy at a charge of 0 isn't plain r²SCAN's, whose self-interaction tends to spread a carrier. The trapped hole's energy is taken from its orbital, as calculated in the same structure without that carrier. Not all of that study's levels are settled.", "At a charge of −1, it has 2 Bi at 2.12 Å and 1 Sr at 2.67 Å, where O had 2 Bi at 2.12 Å and 1 Sr at 2.76 Å. At a charge of 0, with one unpaired electron and 75% of the atoms' spin on one N, it has 2 Bi at 2.18 Å and 1 Sr at 2.84 Å, where O had 2 Bi at 2.12 Å and 1 Sr at 2.76 Å, and lies 0.3 Å off the site. At a charge of +2, with one unpaired electron and 90% of the atoms' spin on one N and one O, it has 1 O at 1.30 Å and 1 Bi at 2.27 Å, where O had 2 Bi at 2.12 Å and 1 Sr at 2.76 Å (of which 1 Sr is now 3.76 Å away and 1 Bi is now 2.36 Å away), and lies 1.2 Å off the site, and 2 O atoms have moved 0.9 to 1.0 Å towards the defect's site. At a charge of +3, with two unpaired electrons and 80% of the atoms' spin on one N and one O, it has 1 O at 1.24 Å, where O had 2 Bi at 2.12 Å and 1 Sr at 2.76 Å (of which 1 Sr is now 4.05 Å away and 2 Bi are now 2.52 to 2.57 Å away), and lies 1.7 Å off the site, and one O atom has moved 1.1 Å towards the defect's site.", "With self-interaction taken out, the study in r²SCAN traps a hole 1.34 eV from the valence-band top, at a charge of 0. Methods can differ by half an eV or more on such a carrier, even on one structure.", "That near the valence-band top, and at so high a charge, (+3/+2) may not lie in the gap at all, given the error of the correction for the cell's size.", "The remaining notes are on the crystal's structure and ground state.", "Without spin–orbit coupling, a wide gap in r²SCAN of an oxide of Bi is typically within about 10% of the measured edge of absorption."]}, "run_times": {"this_property": ["Our DFT code, r²SCAN single point (18 atoms, 24 k-points): 19 s on 4 vCPUs (Intel Xeon Platinum 8259CL).", "Our DFT code, HSE06 single point with band energies (18 atoms, 24 k-points, bands at 3 k-points): 1.8 min on 16 vCPUs (AMD EPYC).", "Our DFT code, r²SCAN single point with band energies (18 atoms, 75 k-points, bands at 4 k-points): 19 s on 4 vCPUs (AMD EPYC).", "Our DFT code, r²SCAN DFPT Γ-point phonons, permittivity and Born charges with their ground state (18 atoms, 48 k-points, further k-points of its own for the field's response): 92 s on 16 vCPUs (AMD EPYC).", "pydefect, finite-size charge corrections, 33 runs: 2 to 4 s each on 4 vCPUs, summing to 83 s.", "Its runs, timed or not, include those on the perfect crystal, and the semilocal search for the defect's structures."]}}